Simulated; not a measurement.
{"guest": "O", "face": "γ-TiAl(110)", "about": "O on the face and between the atoms under it. That bears on whether it gathers at the face of a growing film of TiAl, or is buried in it. The face was cut from the crystal with a = 2.81, c = 4.06 Å, with Al outermost. Its indices are those of the usual four-atom cell, whose a is √2 times that one. In r²SCAN+rVV10 a thinner clean slab has a lower magnetic state, which isn't used.", "coverage": "7 O atoms in the cell, or 10.2 on each nm². One goes under the face while the others stay on their sites.", "method": "Plane-wave PAW DFT in VASP 6.6.1, with its usual datasets at 450 eV. rev-vdW-DF2 made the structures, from the proposals of the learned potential PET-MAD. RPBE, BEEF-vdW and r²SCAN+rVV10 are single points on those, with all lengths scaled to each one's own lattice. The face is an ideal one, in a small cell with no other defect, and energies are electronic unless they say otherwise. The slab is Al30Ti24, 11.2 Å thick with its lowest 18 atoms held, in a cell of 0.68 nm² by 24.7 Å. Its k-mesh is 3×3 for structures and 4×4 shifted for energies, which are extrapolated from a Gaussian smearing of 0.2 eV, and have a dipole correction. The slab's runs have no spin, and each state was tested for a magnet from one start in rev-vdW-DF2. Against rev-vdW-DF2's, lengths are +1.2% in RPBE, +0.4% in BEEF-vdW, +0.0% in r²SCAN+rVV10. A depth is measured from the surface that a ball of radius 4 Å traces as it rolls over the film's nuclei. An atom is on the face where that is negative, shallow down to 2.15 Å, and deep from there to 5 Å.", "search": "PET-MAD relaxed 64 layers on the lone atom's sites, and DFT 3 of them. The layer is the lowest whose atoms all stay apart and on the face. It was then lowered by 1 move of a single atom to a better site on the face. The atom that goes under is PET-MAD's most weakly bound, among those whose removal moves no other by over 0.9 Å, if there are any. PET-MAD relaxed 412 starts of that atom, on the face and under it, and found 41 minima that leave the other atoms on their sites. DFT relaxed the lowest few of each zone, and also started in up to three shallow holes where PET-MAD has no minimum. A zone's state is the lowest that ended there. Any structure in which whole planes of the film had slid was set aside, even if lower, since these values are for the unfaulted film. PET-MAD then tried 96 bands between near minima, and 48 pushes of the atom. A top is the highest saddle that DFT converged on the lowest route that was found between two states, and was followed down on both sides. A route may begin at any site on the face whose depth is less than −0.8 Å, since moves along the face are taken to be easier. A lower state or route may exist, and a hop this near the face needn't have the bulk's barrier. Last, as a test, each buried state with a film atom over 0.6 Å off its clean site was shaken at random, by about 0.08 Å an atom, and relaxed again. One such shake can miss an unstable state.", "known_errors": ["Our check against measurements, mostly quoted ones, had only lone atoms in pure metals, with no halogen and only two on a lattice site. It added the interstitials' zero-point energies. For the deepest H's energy against the enthalpy of solution in the bulk, in 14 cases (H), rev-vdW-DF2 was off by a mean 0.11 eV (24% of their mean size), and by 21% in the changes between them, which met our mark. The first figure is 42% in RPBE, 52% in BEEF-vdW and 23% in r²SCAN+rVV10. For the face's state against the deepest, beside the enthalpy of segregation, in 15 cases (C, S, Si and H), rev-vdW-DF2 was off by a mean 0.29 eV (23% of their mean size), and by 56% in the changes between them, which missed our mark. The first figure is 25% in RPBE, 25% in BEEF-vdW and 30% in r²SCAN+rVV10. Those on a lattice site were off by 0.70 eV (50%) and 0.75 eV (79%), against measurements that we had marked beforehand as weak.", "For the barriers against measured ones, most of which are of diffusion in the bulk and were set beside the inner hop's, in 15 cases (C, H, N and O), rev-vdW-DF2 was off by a mean 0.24 eV (18% of their mean size), and by 34% in the changes between them, which missed our mark. The first figure is 17% in RPBE, 19% in BEEF-vdW and 19% in r²SCAN+rVV10.", "In random samples, the differences between a case's states and tops moved by a mean 0.01 eV (1% of their mean size) and at most 0.10 eV, in 174 cases, with two more k-points each way in rev-vdW-DF2. Lone atoms' formation energies then moved by a mean 0.01 eV (1% of their mean size) and at most 0.14 eV, in 171 cases. The Bader charges' grid wasn't tested.", "Our DFT code, a second code with its own datasets, differed on the energies between states and tops by a mean 0.02 eV (1% of their mean size) and at most 0.14 eV, in 122 cases, and in r²SCAN+rVV10 by a mean 0.02 eV (1% of their mean size) and at most 0.15 eV, in 122 cases. It didn't repeat the formation energies.", "On lattice sites, a larger slab moved those differences in rev-vdW-DF2 by a mean 0.11 eV (13% of their mean size) and at most 0.53 eV, in 18 cases, and the formation energies by a mean 0.09 eV (5% of their mean size) and at most 0.59 eV, in 20 cases.", "Between the atoms, a larger slab moved those differences in rev-vdW-DF2 by a mean 0.08 eV (4% of their mean size) and at most 0.37 eV, in 9 cases, and the formation energies by a mean 0.05 eV (4% of their mean size) and at most 0.20 eV, in 9 cases.", "With three times the starts, on the same potential, 1 of 119 states and 1 of 15 tops were new or over 0.05 eV lower."], "states": {"on the face": {"mean_formation_energy_eV": {"from": "H2O less H2, in the gas", "rev-vdW-DF2": -2.07, "RPBE": -1.58, "BEEF-vdW": -1.95, "r²SCAN+rVV10": -2.18, "range": "0.60 eV, 31% of their mean size", "signs": "agree"}, "in_rev-vdW-DF2": {"depth_Å": -0.37, "height_over_the_clean_face's_outermost_atoms_Å": 0.05, "nearest_neighbours_Å": {"Al": [1.88, 1.88], "Ti": [2.15, 2.15]}, "nearest_other_guest_Å": 2.84, "bader_charge_e": -1.59, "largest_move_of_a_film_atom_Å": 0.48, "strain_energy_of_the_film_without_its_guests_on_the_structures_mesh_eV": 1.65, "wavenumbers_cm-1": "349 350 497", "it_and_its_neighbours_Å": "O 0.00 0.00 0.05; Al 1.82 0.48 0.15; Al -1.82 -0.48 0.15; Ti -0.49 1.31 -1.58; Ti 0.49 -1.31 -1.58; O 0.99 -2.66 0.13; O -2.00 -2.15 0.70; O 3.86 -3.11 0.70; O -3.86 3.11 0.70; O -0.99 2.66 0.13; O 2.01 2.15 0.70"}}, "shallow": {"energy_over_that_on_the_face_eV": {"rev-vdW-DF2": 0.3, "RPBE": 0.29, "BEEF-vdW": 0.24, "r²SCAN+rVV10": 0.32, "range": "0.08 eV, 28% of their mean size", "signs": "agree"}, "in_rev-vdW-DF2": {"depth_Å": 0.95, "height_over_the_clean_face's_outermost_atoms_Å": -0.97, "nearest_neighbours_Å": {"Al": [1.83, 1.96], "Ti": [2.01, 2.15]}, "nearest_other_guest_Å": 2.61, "bader_charge_e": -1.58, "largest_move_of_a_film_atom_Å": 0.91, "strain_energy_of_the_film_without_its_guests_on_the_structures_mesh_eV": 2.81, "wavenumbers_cm-1": "277 406 575", "it_and_its_neighbours_Å": "O 0.00 0.00 -0.97; Al 0.18 0.77 0.69; Al -0.23 0.74 -2.77; Ti -1.63 -1.15 -1.18; Ti 2.09 0.10 -1.48; O 1.75 1.56 0.18; O -1.20 1.86 0.57; O -3.99 1.06 0.70; O 0.33 -0.65 1.65; O 2.67 -1.18 0.21; O -2.78 -1.50 0.52"}}, "deep": {"energy_over_that_on_the_face_eV": {"rev-vdW-DF2": 0.58, "RPBE": 0.66, "BEEF-vdW": 0.8, "r²SCAN+rVV10": 0.69, "range": "0.22 eV, 32% of their mean size", "signs": "agree"}, "in_rev-vdW-DF2": {"depth_Å": 2.5, "height_over_the_clean_face's_outermost_atoms_Å": -2.83, "nearest_neighbours_Å": {"Al": [1.88], "Ti": [2.03, 2.03, 2.05, 2.06]}, "nearest_other_guest_Å": 3.01, "bader_charge_e": -1.57, "largest_move_of_a_film_atom_Å": 0.61, "strain_energy_of_the_film_without_its_guests_on_the_structures_mesh_eV": 2.12, "wavenumbers_cm-1": "369 488 519", "it_and_its_neighbours_Å": "O 0.00 0.00 -2.83; Al 1.78 0.57 -2.67; Ti 0.06 -1.52 -1.48; Ti -0.84 1.25 -1.46; Ti 0.04 -1.54 -4.18; Ti -0.95 1.23 -4.19; O -0.35 -0.15 0.15; O -3.45 0.28 0.70; O 2.45 -0.61 0.80; O -2.35 -2.35 0.69; O 0.46 -2.80 0.20; O 0.74 4.67 0.76"}}}, "barriers": {"rates": "By transition-state theory for one atom, at kT/h over the highest in free energy of the top and the two states, with no tunnelling or count of equivalent paths. Only that atom vibrates, harmonically and as in rev-vdW-DF2, with modes under 50 cm⁻¹ raised to that. At a top it has the two modes across its own motion.", "°C": [200, 300, 400], "from the face to the shallow state": {"route": "PET-MAD's route has 5 saddles, of which DFT tried the highest 4. DFT tried the tops of 3 routes.", "inward": {"barrier_eV": {"rev-vdW-DF2": 0.92, "RPBE": 0.87, "BEEF-vdW": 0.83, "r²SCAN+rVV10": 1.03, "range": "0.20 eV, 22% of their mean size"}, "rev-vdW-DF2_zero_point_change_to_the_top_eV": -0.03, "rev-vdW-DF2_prefactor_at_300_°C_per_s": "8.0e+12", "log10_rate_constant_per_s": {"rev-vdW-DF2": [3.4, 5.1, 6.3], "RPBE": [3.9, 5.5, 6.6], "BEEF-vdW": [4.3, 5.8, 6.9], "r²SCAN+rVV10": [2.1, 4.0, 5.4], "range": [2.2, 1.8, 1.5]}}, "outward": {"no_single_barrier_or_rate": "In rev-vdW-DF2 on the structures' mesh, the route passes a minimum 0.17 eV under this state, at a depth of 0.3 Å, from which it has to climb 0.78 eV. That minimum would hold the atom, and the top's height wouldn't give the time that this way takes.", "top_over_this_state_eV": {"rev-vdW-DF2": 0.61, "RPBE": 0.58, "BEEF-vdW": 0.59, "r²SCAN+rVV10": 0.72, "range": "0.14 eV, 22% of their mean size"}}, "top_in_rev-vdW-DF2": {"depth_Å": 0.77, "height_over_the_clean_face's_outermost_atoms_Å": -0.84, "nearest_neighbours_Å": {"Al": [1.88, 2.05], "Ti": [2.02, 2.29]}, "nearest_other_guest_Å": 2.65, "bader_charge_e": -1.58, "largest_move_of_a_film_atom_Å": 0.96, "strain_energy_of_the_film_without_its_guests_on_the_structures_mesh_eV": 2.67, "wavenumbers_cm-1": "282 505", "it_and_its_neighbours_Å": "O 0.00 0.00 -0.84; Al -0.80 0.55 0.77; Ti 1.99 -0.06 -1.21; Al -0.32 0.56 -2.79; Ti -1.71 -1.39 -1.46; O -2.44 -0.09 0.18; O 3.05 0.30 0.56; O -0.11 -0.72 1.75; O 4.24 -2.32 0.65; O -1.45 -2.79 0.21; O 1.47 -3.20 0.67"}, "minima_on_its_two_sides_in_rev-vdW-DF2": {"outer": {"is": "shallow", "depth_Å": 0.62, "eV_against_the_top_on_the_structures_mesh": -0.35}, "inner": {"is": "with a further guest on another site", "depth_Å": 0.31, "eV_against_the_top_on_the_structures_mesh": -0.78}}}, "from the shallow state to the deep state": {"route": "PET-MAD's route has 4 saddles, of which DFT tried the highest 2. DFT tried the tops of 3 routes.", "inward": {"no_single_barrier_or_rate": "In rev-vdW-DF2 on the structures' mesh, the route passes a minimum 0.17 eV under this state, at a depth of 0.3 Å, from which it has to climb 1.43 eV. That minimum would hold the atom, and the top's height wouldn't give the time that this way takes.", "top_over_this_state_eV": {"rev-vdW-DF2": 1.25, "RPBE": 1.34, "BEEF-vdW": 1.42, "r²SCAN+rVV10": 1.42, "range": "0.17 eV, 13% of their mean size"}}, "outward": {"barrier_eV": {"rev-vdW-DF2": 0.97, "RPBE": 0.96, "BEEF-vdW": 0.87, "r²SCAN+rVV10": 1.05, "range": "0.18 eV, 19% of their mean size"}, "rev-vdW-DF2_zero_point_change_to_the_top_eV": -0.03, "rev-vdW-DF2_prefactor_at_300_°C_per_s": "8.2e+12", "log10_rate_constant_per_s": {"rev-vdW-DF2": [2.8, 4.6, 5.9], "RPBE": [2.9, 4.7, 5.9], "BEEF-vdW": [3.9, 5.5, 6.6], "r²SCAN+rVV10": [2.0, 4.0, 5.3], "range": [1.9, 1.5, 1.3]}}, "top_in_rev-vdW-DF2": {"depth_Å": 1.44, "height_over_the_clean_face's_outermost_atoms_Å": -1.64, "nearest_neighbours_Å": {"Al": [1.85, 2.07], "Ti": [1.94, 2.09]}, "nearest_other_guest_Å": 2.51, "bader_charge_e": -1.55, "largest_move_of_a_film_atom_Å": 1.31, "strain_energy_of_the_film_without_its_guests_on_the_structures_mesh_eV": 3.72, "wavenumbers_cm-1": "357 583", "it_and_its_neighbours_Å": "O 0.00 0.00 -1.64; Al 1.05 0.97 -2.81; Ti -1.03 -1.52 -1.02; Al 0.62 0.85 0.14; Ti -1.44 1.52 -1.54; O -1.00 0.24 0.65; O -4.14 0.69 0.76; O 1.89 -0.34 0.47; O -2.60 -1.99 0.45; O 0.01 -2.57 0.42; O 3.16 -2.95 0.62"}, "minima_on_its_two_sides_in_rev-vdW-DF2": {"outer": {"is": "shallow", "depth_Å": 1.29, "eV_against_the_top_on_the_structures_mesh": -0.69}, "inner": {"is": "deep", "depth_Å": 2.49, "eV_against_the_top_on_the_structures_mesh": -0.98}}}}, "doubts": ["Some of these results are doubtful; see the notes after them."], "notes_on_the_results": {"doubts": ["The shallow state isn't the lowest that was found. A structure with a further guest on another site lies 0.21 eV lower, in rev-vdW-DF2 on the structures' mesh, and such structures weren't sought for themselves.", "The top before the shallow state has a minimum on its inner side that lies 0.17 eV under that side's state, so the barrier from there is that much higher."]}, "run_times": ["rev-vdW-DF2 single points on a crystal at several volumes in VASP (2 atoms): 267 s on 16 vCPUs (Intel Xeon).", "RPBE single points on a crystal at several volumes in VASP (2 atoms): 44 s on 16 vCPUs (AMD EPYC).", "BEEF-vdW single points on a crystal at several volumes in VASP (2 atoms): 256 s on 16 vCPUs (Intel Xeon).", "r²SCAN+rVV10 single points on a crystal at several volumes in VASP (2 atoms): 143 s on 16 vCPUs (AMD EPYC).", "a search with the learned potential PET-MAD, 11 runs (54 to 61 atoms): 16 to 7,238 s each on 16 vCPUs (AMD EPYC, Intel Xeon).", "rev-vdW-DF2 relaxation of a slab in VASP, with the learned potential PET-MAD choosing the steps, 27 runs (54 to 61 atoms): 528 to 3,068 s each on 16 vCPUs (AMD EPYC, Intel Xeon).", "rev-vdW-DF2 single point on a slab in VASP, with Bader's charges by critic2, 9 runs (54 to 61 atoms): 584 to 844 s each on 16 vCPUs (AMD EPYC, Intel Xeon).", "RPBE, BEEF-vdW and r²SCAN+rVV10 single points on a slab in VASP, 6 runs (54 to 61 atoms): 2,060 to 9,520 s each on 16 vCPUs (AMD EPYC, Intel Xeon).", "rev-vdW-DF2 test for spin in VASP (54 atoms): 1,442 s on 16 vCPUs (AMD EPYC).", "rev-vdW-DF2 test for spin, force constants of a guest, and single point without it in VASP, 4 runs (61 atoms): 2,367 to 3,507 s each on 16 vCPUs (AMD EPYC, Intel Xeon).", "rev-vdW-DF2 test for spin, force constants of a guest, and single point without it in VASP (61 atoms): 1,496 s on 32 vCPUs (Intel Xeon).", "rev-vdW-DF2 search for a saddle in VASP, with the learned potential PET-MAD choosing the steps, 10 runs (61 atoms): 1,274 to 3,073 s each on 16 vCPUs (AMD EPYC, Intel Xeon).", "rev-vdW-DF2 band between two minima in VASP, with the learned potential PET-MAD choosing the steps, 2 runs (61 atoms): 5,654 to 15,776 s each on 32 vCPUs (Intel Xeon).", "rev-vdW-DF2 relaxations from a saddle's two sides in VASP, with the learned potential PET-MAD choosing the steps, 2 runs (61 atoms): 3,884 to 8,776 s each on 16 vCPUs (AMD EPYC, Intel Xeon).", "rev-vdW-DF2 relaxation of a molecule, and its single points in four functionals, in VASP, 2 runs (2 to 3 atoms): 132 to 209 s each on 16 vCPUs (AMD EPYC)."]}